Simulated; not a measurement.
{"series": "Ions by the loss of Cl from SnCl(NH2)ₙ, in the gas", "what_changes": "the number of NH2 ligands, n", "about": "These values are gathered from the members' own records, and the series may have further members that aren't given here. A pair of members is compared in the methods that have both. The methods disagree on it if two put it in opposite orders, each by more than any stated margin, and it's otherwise too close to tell if one is within that margin. Signs are counted likewise. A percentage is null where the mean size is within the margin. Agreement between methods doesn't show that they're right.", "quantities": [{"quantity": "the threshold at 0 K of dissociative attachment, with the electron on what is lost, in eV", "methods_and_checks": ["A threshold is the least energy that an electron has to bring for the parts at rest, with no barrier or resonance calculated, and a negative one means that the step gives out energy. Single points in PySCF, in a triple-zeta basis with diffuse functions (quadruple zeta for CCSD(T)), on ωB97X-D3(BJ) structures, with a shared spin–orbit shift and, unless the value is vertical, zero-point energy. A member may never have been made. Each ion has the lowest form that any start reached. Other isomers weren't searched for, and may lie lower. Thresholds of attachment aren't checked against measurements."], "members": [{"member": "e⁻ + SnCl → Sn + Cl⁻", "note": "One determinant may give only part of the spin–orbit lowering of the free Sn, so thresholds that produce it may be too high.", "ωB97M-V": 0.3, "PBE0-D3(BJ)": 0.37, "r²SCAN-D4": 0.39, "B2GP-PLYP-D3(BJ)": 0.35, "CCSD(T)": 0.28}, {"member": "e⁻ + SnCl(NH2) → Sn(NH2) + Cl⁻", "ωB97M-V": 0.52, "PBE0-D3(BJ)": 0.57, "r²SCAN-D4": 0.56, "B2GP-PLYP-D3(BJ)": 0.57, "CCSD(T)": 0.55}, {"member": "e⁻ + SnCl(NH2)2 → Sn(NH2)2 + Cl⁻", "ωB97M-V": -1.52, "PBE0-D3(BJ)": -1.34, "r²SCAN-D4": -1.28, "B2GP-PLYP-D3(BJ)": -1.53, "CCSD(T)": -1.52}, {"member": "e⁻ + SnCl(NH2)3 → Sn(NH2)3 + Cl⁻", "ωB97M-V": 0.36, "PBE0-D3(BJ)": 0.33, "r²SCAN-D4": 0.21, "B2GP-PLYP-D3(BJ)": 0.36, "CCSD(T)": 0.43}], "agreement": {"margin": 0.05, "all methods": {"on_each_member's_sign": {"agree": 4, "disagree": 0}, "on_each_pair's_order": {"agree": 5, "disagree": 1}}, "PBE0-D3(BJ) against ωB97M-V": {"on_each_member's_sign": {"agree": 4, "disagree": 0}, "on_each_pair's_order": {"agree": 5, "disagree": 0, "too_close_to_tell": 1}, "mean_difference": 0.0675, "mean_absolute_difference_as_percent_of_the_mean_size": 12.2, "mean_absolute_difference_in_changes_between_members_as_percent_of_their_mean_size": 10.5}, "r²SCAN-D4 against ωB97M-V": {"on_each_member's_sign": {"agree": 4, "disagree": 0}, "on_each_pair's_order": {"agree": 5, "disagree": 1}, "mean_difference": 0.055, "mean_absolute_difference_as_percent_of_the_mean_size": 19.3, "mean_absolute_difference_in_changes_between_members_as_percent_of_their_mean_size": 19.7}, "B2GP-PLYP-D3(BJ) against ωB97M-V": {"on_each_member's_sign": {"agree": 4, "disagree": 0}, "on_each_pair's_order": {"agree": 5, "disagree": 0, "too_close_to_tell": 1}, "mean_difference": 0.0225, "mean_absolute_difference_as_percent_of_the_mean_size": 4.1, "mean_absolute_difference_in_changes_between_members_as_percent_of_their_mean_size": 3.7}, "CCSD(T) against ωB97M-V": {"on_each_member's_sign": {"agree": 4, "disagree": 0}, "on_each_pair's_order": {"agree": 6, "disagree": 0}, "mean_difference": 0.02, "mean_absolute_difference_as_percent_of_the_mean_size": 4.4, "mean_absolute_difference_in_changes_between_members_as_percent_of_their_mean_size": 4.9}}}, {"quantity": "the threshold at 0 K of dissociative ionisation, in eV", "methods_and_checks": ["A threshold is the least energy that an electron has to bring for the parts at rest, with no barrier or resonance calculated, and a negative one means that the step gives out energy. Single points in PySCF, in a triple-zeta basis with diffuse functions (quadruple zeta for CCSD(T)), on ωB97X-D3(BJ) structures, with a shared spin–orbit shift and, unless the value is vertical, zero-point energy. A member may never have been made. Each ion has the lowest form that any start reached. Other isomers weren't searched for, and may lie lower. The check that follows covers only the members that are marked as within it. On 16 measured thresholds of dissociative ionisation (of halomethanes, three hydrides and three carbonyls), ωB97M-V is off by a mean of 0.25 eV (2.1%), which passes the limit of 3% that was set beforehand, as do its trends."], "members": [{"member": "e⁻ + SnCl → Sn⁺ + Cl + 2 e⁻", "ωB97M-V": 10.92, "PBE0-D3(BJ)": 11.04, "r²SCAN-D4": 11.21, "B2GP-PLYP-D3(BJ)": 10.92, "CCSD(T)": 10.94}, {"member": "e⁻ + SnCl(NH2) → Sn(NH2)⁺ + Cl + 2 e⁻", "ωB97M-V": 10.69, "PBE0-D3(BJ)": 10.72, "r²SCAN-D4": 10.84, "B2GP-PLYP-D3(BJ)": 10.64, "CCSD(T)": 10.68}, {"member": "e⁻ + SnCl(NH2)2 → Sn(NH2)2⁺ + Cl + 2 e⁻", "ωB97M-V": 10.56, "PBE0-D3(BJ)": 10.53, "r²SCAN-D4": 10.59, "B2GP-PLYP-D3(BJ)": 10.43, "CCSD(T)": 10.53}, {"member": "e⁻ + SnCl(NH2)3 → Sn(NH2)3⁺ + Cl + 2 e⁻", "note": "Sn(NH2)3⁺ keeps 2 imaginary modes, of up to 77i cm⁻¹, which pushing the atoms that way didn't remove.", "ωB97M-V": 10.5, "PBE0-D3(BJ)": 10.47, "r²SCAN-D4": 10.57, "B2GP-PLYP-D3(BJ)": 10.45, "CCSD(T)": 10.54}], "agreement": {"margin": 0.05, "all methods": {"on_each_member's_sign": {"agree": 4, "disagree": 0}, "on_each_pair's_order": {"agree": 5, "disagree": 0, "too_close_to_tell": 1}}, "PBE0-D3(BJ) against ωB97M-V": {"on_each_member's_sign": {"agree": 4, "disagree": 0}, "on_each_pair's_order": {"agree": 6, "disagree": 0}, "mean_difference": 0.0225, "mean_absolute_difference_as_percent_of_the_mean_size": 0.5, "mean_absolute_difference_in_changes_between_members_as_percent_of_their_mean_size": 36.7}, "r²SCAN-D4 against ωB97M-V": {"on_each_member's_sign": {"agree": 4, "disagree": 0}, "on_each_pair's_order": {"agree": 5, "disagree": 0, "too_close_to_tell": 1}, "mean_difference": 0.135, "mean_absolute_difference_as_percent_of_the_mean_size": 1.3, "mean_absolute_difference_in_changes_between_members_as_percent_of_their_mean_size": 61.9}, "B2GP-PLYP-D3(BJ) against ωB97M-V": {"on_each_member's_sign": {"agree": 4, "disagree": 0}, "on_each_pair's_order": {"agree": 5, "disagree": 0, "too_close_to_tell": 1}, "mean_difference": -0.0575, "mean_absolute_difference_as_percent_of_the_mean_size": 0.5, "mean_absolute_difference_in_changes_between_members_as_percent_of_their_mean_size": 28.1}, "CCSD(T) against ωB97M-V": {"on_each_member's_sign": {"agree": 4, "disagree": 0}, "on_each_pair's_order": {"agree": 5, "disagree": 0, "too_close_to_tell": 1}, "mean_difference": 0.005, "mean_absolute_difference_as_percent_of_the_mean_size": 0.2, "mean_absolute_difference_in_changes_between_members_as_percent_of_their_mean_size": 17.3}}}, {"quantity": "the threshold at 0 K of dissociative attachment, with the electron on what remains, in eV", "methods_and_checks": ["A threshold is the least energy that an electron has to bring for the parts at rest, with no barrier or resonance calculated, and a negative one means that the step gives out energy. Single points in PySCF, in a triple-zeta basis with diffuse functions (quadruple zeta for CCSD(T)), on ωB97X-D3(BJ) structures, with a shared spin–orbit shift and, unless the value is vertical, zero-point energy. A member may never have been made. Each ion has the lowest form that any start reached. Other isomers weren't searched for, and may lie lower. Thresholds of attachment aren't checked against measurements."], "members": [{"member": "e⁻ + SnCl → Sn⁻ + Cl", "ωB97M-V": 2.77, "PBE0-D3(BJ)": 2.64, "r²SCAN-D4": 2.6, "B2GP-PLYP-D3(BJ)": 2.73, "CCSD(T)": 2.57}, {"member": "e⁻ + SnCl(NH2) → Sn(NH2)⁻ + Cl", "ωB97M-V": 3.59, "PBE0-D3(BJ)": 3.46, "r²SCAN-D4": 3.45, "B2GP-PLYP-D3(BJ)": 3.57, "CCSD(T)": 3.48}, {"member": "e⁻ + SnCl(NH2)2 → Sn(NH2)2⁻ + Cl", "ωB97M-V": 2.0, "PBE0-D3(BJ)": 2.04, "r²SCAN-D4": 2.1, "B2GP-PLYP-D3(BJ)": 1.94, "CCSD(T)": 1.89}, {"member": "e⁻ + SnCl(NH2)3 → Sn(NH2)3⁻ + Cl", "ωB97M-V": 1.94, "PBE0-D3(BJ)": 1.99, "r²SCAN-D4": 1.94, "B2GP-PLYP-D3(BJ)": 1.87, "CCSD(T)": 1.88}], "agreement": {"margin": 0.05, "all methods": {"on_each_member's_sign": {"agree": 4, "disagree": 0}, "on_each_pair's_order": {"agree": 5, "disagree": 0, "too_close_to_tell": 1}}, "PBE0-D3(BJ) against ωB97M-V": {"on_each_member's_sign": {"agree": 4, "disagree": 0}, "on_each_pair's_order": {"agree": 5, "disagree": 0, "too_close_to_tell": 1}, "mean_difference": -0.0425, "mean_absolute_difference_as_percent_of_the_mean_size": 3.4, "mean_absolute_difference_in_changes_between_members_as_percent_of_their_mean_size": 12.4}, "r²SCAN-D4 against ωB97M-V": {"on_each_member's_sign": {"agree": 4, "disagree": 0}, "on_each_pair's_order": {"agree": 6, "disagree": 0}, "mean_difference": -0.0525, "mean_absolute_difference_as_percent_of_the_mean_size": 4.0, "mean_absolute_difference_in_changes_between_members_as_percent_of_their_mean_size": 16.6}, "B2GP-PLYP-D3(BJ) against ωB97M-V": {"on_each_member's_sign": {"agree": 4, "disagree": 0}, "on_each_pair's_order": {"agree": 6, "disagree": 0}, "mean_difference": -0.0475, "mean_absolute_difference_as_percent_of_the_mean_size": 1.8, "mean_absolute_difference_in_changes_between_members_as_percent_of_their_mean_size": 3.0}, "CCSD(T) against ωB97M-V": {"on_each_member's_sign": {"agree": 4, "disagree": 0}, "on_each_pair's_order": {"agree": 5, "disagree": 0, "too_close_to_tell": 1}, "mean_difference": -0.12, "mean_absolute_difference_as_percent_of_the_mean_size": 4.7, "mean_absolute_difference_in_changes_between_members_as_percent_of_their_mean_size": 7.3}}}]}